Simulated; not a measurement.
{"film": "amorphous In–Ga–Zn oxide (In:Ga:Zn = 2:1:1)", "defect": "none", "method": "Plane-wave PAW DFT in VASP 6.6.1, with the potentials In_d, Ga_d_GW, Zn, O and H, at 450 eV, in a periodic amorphous cell of about 72 metal atoms, made self-consistent at the one k-point (¼, ¼, ¼). Each run begins with a rough one in PBEsol, which in a charged cell gives a BRMIX warning, as it starts from neutral atoms. Every run is a single point at a structure that r²SCAN relaxed in our DFT code, in a cell that a learned potential had quenched. The O K edge is the absorption of X-rays by one O's 1s electron, in the dipole approximation, as the mean of three polarisations. The cell is made self-consistent, without spin, with a whole 1s electron or half of one taken from that O and from the cell, in the meta-GGA r²SCAN or LAK. With that density held, the empty levels are found at four special k-points. A line's energy is its level, plus the cost in total energy of the whole hole in the same functional, plus one constant for each method, which puts crystalline ZnO's highest peak at 537.6 eV, the median of seven published spectra, which span 1.1 eV. Lines are Gaussians, 1 eV wide at half height, and there are no vibrations or excitations of a second electron. Everything is for 528 to 548 eV. The edge is where the cross-section first reaches 0.25 Mb, the mean energy is weighted by it, and a peak is a maximum that stands out by 3% of the highest. An initial-state shift is the depth of r²SCAN's 1s level with no hole, less the mean in the perfect cell. The O were drawn at random. In, Ga and Zn count as bonded to O within 2.65, 2.35 and 2.5 Å, and to H within 2.45, 2.2 and 2.25, and H to O within 1.3.", "film's_making": "The film is modelled by 8 cubic, periodic and stoichiometric cells of 171 atoms, with no surface and no hydrogen of their own. A learned potential cooled each from a melt, at 10 K/ps from 1,900 to 700 K, at no pressure. r²SCAN relaxed the cells to zero pressure, though a cube keeps a shear stress of about 1 GPa, and aged them: it put a vacancy (neutral, and +2) or a proton at each O, or a hydride beside each metal atom, relaxed, undid that and relaxed again, and kept any form that was over 0.04 eV lower with no O–O or metal–metal bond. A wider search can still find lower ones. A sputtered or ALD film isn't made so, and its structure may differ.", "known_errors": "At three sites in r²SCAN with a whole hole, a 3×3×3 mesh in place of the four k-points changed the cross-section by 1% on average, and moved the edge and peaks by at most 0.1 eV, though a faint peak can come or go. No larger cell was tried, and no second code has repeated a spectrum.", "lab_check": "Six measured peaks of crystalline β-Ga₂O₃, In₂O₃ and Mg(OH)₂ were compared with our nearest ones. On the scale that we had fixed beforehand, from the highest peaks of ZnO and MgO, r²SCAN's with a whole hole were 1.0 eV off on average, or 30% of the peaks' spacing, which misses our bar of 15%. That matched different peaks of MgO, so after seeing the spectra we set the scale here on ZnO alone. On it the miss is 0.5 eV (15%) with a whole hole in either functional, which is no fresh test. Half a hole does as well on the oxides, but gives no separate first peak in the hydroxide. The heights weren't checked, and we found no measured spectrum of a film like these or of a defect.", "series": "O K edges: perfect cells of amorphous In–Ga–Zn oxide (In:Ga:Zn = 2:1:1)", "cell": {"name": "cell 5", "atoms": "In36 Ga18 Zn18 O99", "side_Å": 13.19, "film's_density_g/cm³": 6.1}, "atoms": [{"O": "atom 163", "neighbours_(and_how_many_O_each_metal_has)": "Zn at 2.07 Å (4 O), In at 2.15 Å (5 O), In at 2.26 Å (5 O), In at 2.35 Å (6 O)", "initial-state_shift_in_r²SCAN_eV": 0.21, "cross-section_in_Mb_at_every_0.5_eV_from_528_eV": {"r²SCAN, whole hole": "0.00 0.00 0.00 0.00 0.00 0.03 0.12 0.34 0.60 0.82 0.95 0.96 0.87 0.78 0.69 0.66 0.71 0.77 0.82 0.89 0.87 0.76 0.63 0.50 0.43 0.37 0.31 0.27 0.26 0.24 0.22 0.24 0.25 0.26 0.30 0.35 0.36 0.34 0.33 0.36 0.37"}, "peaks_in_eV_(and_Mb)": {"r²SCAN, whole hole": "533.3 (0.97), 537.6 (0.90), 545.8 (0.36)", "r²SCAN, half a hole": "533.2 (1.04), 537.8 (1.19), 545.5 (0.40), 547.4 (0.40)", "LAK, whole hole": "533.3 (0.96), 537.7 (0.84)"}, "edge_eV": {"r²SCAN, whole hole": 531.32, "r²SCAN, half a hole": 531.2, "LAK, whole hole": 531.23}, "mean_energy_eV": {"r²SCAN, whole hole": 537.87, "r²SCAN, half a hole": 538.0, "LAK, whole hole": 537.82}}, {"O": "atom 135", "neighbours_(and_how_many_O_each_metal_has)": "Ga at 1.85 Å (4 O), Zn at 1.99 Å (4 O), In at 2.12 Å (6 O), In at 2.33 Å (5 O)", "initial-state_shift_in_r²SCAN_eV": 0.2, "cross-section_in_Mb_at_every_0.5_eV_from_528_eV": {"r²SCAN, whole hole": "0.00 0.00 0.00 0.00 0.00 0.00 0.01 0.03 0.10 0.22 0.40 0.69 1.03 1.11 0.95 0.86 0.78 0.71 0.84 0.93 0.95 0.94 0.87 0.78 0.67 0.58 0.51 0.44 0.42 0.41 0.39 0.39 0.39 0.36 0.38 0.38 0.32 0.28 0.26 0.25 0.23"}, "peaks_in_eV_(and_Mb)": {"r²SCAN, whole hole": "534.3 (1.12), 538.2 (0.96)", "r²SCAN, half a hole": "534.5 (0.96), 538.3 (1.08)", "LAK, whole hole": "534.3 (1.07), 538.2 (0.91)"}, "edge_eV": {"r²SCAN, whole hole": 532.6, "r²SCAN, half a hole": 532.59, "LAK, whole hole": 532.56}, "mean_energy_eV": {"r²SCAN, whole hole": 538.7, "r²SCAN, half a hole": 539.08, "LAK, whole hole": 538.67}}, {"O": "atom 78", "neighbours_(and_how_many_O_each_metal_has)": "Ga at 1.83 Å (4 O), In at 2.19 Å (5 O), In at 2.21 Å (6 O), In at 2.58 Å (6 O)", "initial-state_shift_in_r²SCAN_eV": -0.07, "cross-section_in_Mb_at_every_0.5_eV_from_528_eV": {"r²SCAN, whole hole": "0.00 0.00 0.00 0.00 0.00 0.01 0.03 0.10 0.22 0.42 0.76 1.02 0.98 0.81 0.61 0.59 0.78 0.97 1.01 1.00 0.98 0.92 0.79 0.64 0.49 0.40 0.37 0.38 0.40 0.40 0.39 0.36 0.30 0.25 0.22 0.25 0.27 0.26 0.25 0.25 0.26"}, "peaks_in_eV_(and_Mb)": {"r²SCAN, whole hole": "533.6 (1.04), 536.8 (1.01), 542.4 (0.40)", "r²SCAN, half a hole": "534.0 (0.93), 538.3 (1.28), 541.8 (0.56)", "LAK, whole hole": "533.6 (0.99), 536.8 (0.98), 542.4 (0.40)"}, "edge_eV": {"r²SCAN, whole hole": 532.09, "r²SCAN, half a hole": 532.06, "LAK, whole hole": 532.05}, "mean_energy_eV": {"r²SCAN, whole hole": 538.21, "r²SCAN, half a hole": 538.56, "LAK, whole hole": 538.18}}, {"O": "atom 136", "neighbours_(and_how_many_O_each_metal_has)": "Ga at 1.92 Å (4 O), In at 2.11 Å (5 O), In at 2.17 Å (5 O), In at 2.27 Å (6 O)", "initial-state_shift_in_r²SCAN_eV": 0.62, "cross-section_in_Mb_at_every_0.5_eV_from_528_eV": {"r²SCAN, whole hole": "0.00 0.00 0.00 0.00 0.00 0.00 0.03 0.09 0.24 0.48 0.80 1.16 1.23 1.01 0.77 0.69 0.67 0.67 0.65 0.58 0.60 0.64 0.63 0.60 0.58 0.55 0.53 0.50 0.45 0.41 0.37 0.36 0.33 0.31 0.33 0.36 0.35 0.33 0.35 0.36 0.37"}, "peaks_in_eV_(and_Mb)": {"r²SCAN, whole hole": "533.8 (1.25), 538.7 (0.64)", "r²SCAN, half a hole": "533.8 (1.14), 538.2 (0.78), 545.1 (0.42)", "LAK, whole hole": "533.8 (1.19), 538.6 (0.61)"}, "edge_eV": {"r²SCAN, whole hole": 532.02, "r²SCAN, half a hole": 531.9, "LAK, whole hole": 531.95}, "mean_energy_eV": {"r²SCAN, whole hole": 538.46, "r²SCAN, half a hole": 538.62, "LAK, whole hole": 538.45}}, {"O": "atom 147", "neighbours_(and_how_many_O_each_metal_has)": "Ga at 1.82 Å (4 O), In at 2.10 Å (5 O), In at 2.17 Å (6 O)", "initial-state_shift_in_r²SCAN_eV": -0.01, "cross-section_in_Mb_at_every_0.5_eV_from_528_eV": {"r²SCAN, whole hole": "0.00 0.00 0.00 0.00 0.00 0.01 0.04 0.11 0.25 0.44 0.68 1.03 1.28 1.16 0.88 0.73 0.75 0.72 0.63 0.57 0.56 0.63 0.77 0.85 0.73 0.53 0.43 0.39 0.32 0.29 0.29 0.27 0.25 0.22 0.23 0.27 0.32 0.33 0.34 0.35 0.35"}, "peaks_in_eV_(and_Mb)": {"r²SCAN, whole hole": "534.1 (1.29), 539.4 (0.85)", "r²SCAN, half a hole": "534.4 (1.23), 539.4 (1.11)", "LAK, whole hole": "534.0 (1.26), 539.5 (0.82)"}, "edge_eV": {"r²SCAN, whole hole": 532.01, "r²SCAN, half a hole": 532.06, "LAK, whole hole": 531.96}, "mean_energy_eV": {"r²SCAN, whole hole": 538.18, "r²SCAN, half a hole": 538.5, "LAK, whole hole": 538.13}}, {"O": "atom 92", "neighbours_(and_how_many_O_each_metal_has)": "Ga at 1.90 Å (4 O), In at 2.12 Å (5 O), In at 2.29 Å (6 O), In at 2.32 Å (5 O)", "initial-state_shift_in_r²SCAN_eV": 0.43, "cross-section_in_Mb_at_every_0.5_eV_from_528_eV": {"r²SCAN, whole hole": "0.00 0.00 0.00 0.00 0.00 0.01 0.03 0.08 0.17 0.38 0.77 1.11 1.12 1.13 1.08 0.89 0.69 0.57 0.57 0.64 0.72 0.76 0.75 0.69 0.64 0.58 0.51 0.47 0.44 0.39 0.34 0.32 0.32 0.32 0.29 0.27 0.28 0.29 0.28 0.29 0.30"}, "peaks_in_eV_(and_Mb)": {"r²SCAN, whole hole": "533.7 (1.14), 538.6 (0.76)", "r²SCAN, half a hole": "534.5 (1.14), 538.5 (0.98)", "LAK, whole hole": "533.6 (1.08), 534.8 (1.08), 538.5 (0.72)"}, "edge_eV": {"r²SCAN, whole hole": 532.23, "r²SCAN, half a hole": 532.12, "LAK, whole hole": 532.21}, "mean_energy_eV": {"r²SCAN, whole hole": 538.27, "r²SCAN, half a hole": 538.54, "LAK, whole hole": 538.27}}, {"O": "atom 169", "neighbours_(and_how_many_O_each_metal_has)": "Ga at 1.82 Å (4 O), In at 2.07 Å (5 O), In at 2.17 Å (5 O)", "initial-state_shift_in_r²SCAN_eV": -0.07, "cross-section_in_Mb_at_every_0.5_eV_from_528_eV": {"r²SCAN, whole hole": "0.00 0.00 0.00 0.00 0.00 0.01 0.03 0.08 0.21 0.42 0.59 0.68 0.71 0.76 0.89 1.04 1.15 1.15 1.01 0.83 0.75 0.68 0.60 0.52 0.44 0.39 0.36 0.34 0.35 0.37 0.35 0.31 0.31 0.34 0.35 0.34 0.36 0.40 0.41 0.37 0.34"}, "peaks_in_eV_(and_Mb)": {"r²SCAN, whole hole": "536.2 (1.17), 546.8 (0.41)", "r²SCAN, half a hole": "536.6 (1.32), 546.5 (0.47)", "LAK, whole hole": "536.2 (1.12), 546.8 (0.41)"}, "edge_eV": {"r²SCAN, whole hole": 532.1, "r²SCAN, half a hole": 531.98, "LAK, whole hole": 532.09}, "mean_energy_eV": {"r²SCAN, whole hole": 538.56, "r²SCAN, half a hole": 538.85, "LAK, whole hole": 538.55}}, {"O": "atom 102", "neighbours_(and_how_many_O_each_metal_has)": "Ga at 1.88 Å (4 O), Zn at 1.96 Å (4 O), In at 2.09 Å (4 O)", "initial-state_shift_in_r²SCAN_eV": 0.28, "cross-section_in_Mb_at_every_0.5_eV_from_528_eV": {"r²SCAN, whole hole": "0.00 0.00 0.00 0.00 0.00 0.01 0.07 0.18 0.36 0.58 0.72 0.76 0.77 0.86 0.90 0.87 0.89 0.97 0.91 0.76 0.69 0.70 0.69 0.57 0.47 0.44 0.39 0.33 0.32 0.31 0.28 0.28 0.31 0.35 0.35 0.35 0.36 0.37 0.37 0.39 0.42"}, "peaks_in_eV_(and_Mb)": {"r²SCAN, whole hole": "534.9 (0.90), 536.6 (0.97)", "r²SCAN, half a hole": "533.1 (0.67), 536.4 (1.12), 538.7 (0.95)", "LAK, whole hole": "534.8 (0.88), 536.5 (0.96)"}, "edge_eV": {"r²SCAN, whole hole": 531.72, "r²SCAN, half a hole": 531.6, "LAK, whole hole": 531.65}, "mean_energy_eV": {"r²SCAN, whole hole": 538.37, "r²SCAN, half a hole": 538.63, "LAK, whole hole": 538.31}}], "mean_spectrum_of_those_atoms": {"cross-section_in_Mb_at_every_0.5_eV_from_528_eV": {"r²SCAN, whole hole": "0.00 0.00 0.00 0.00 0.00 0.01 0.04 0.13 0.27 0.47 0.71 0.93 1.00 0.95 0.85 0.79 0.80 0.82 0.80 0.78 0.77 0.75 0.72 0.64 0.55 0.48 0.43 0.39 0.37 0.35 0.33 0.32 0.31 0.30 0.31 0.32 0.33 0.32 0.32 0.33 0.33", "r²SCAN, half a hole": "0.00 0.00 0.00 0.00 0.01 0.03 0.08 0.17 0.29 0.46 0.66 0.82 0.92 0.94 0.89 0.89 0.92 0.95 0.95 0.96 0.99 0.98 0.93 0.86 0.76 0.65 0.57 0.53 0.49 0.44 0.41 0.39 0.37 0.36 0.37 0.38 0.37 0.37 0.37 0.36 0.36", "LAK, whole hole": "0.00 0.00 0.00 0.00 0.00 0.01 0.06 0.14 0.29 0.48 0.71 0.90 0.97 0.93 0.85 0.79 0.78 0.79 0.77 0.73 0.72 0.71 0.68 0.62 0.54 0.46 0.41 0.38 0.36 0.35 0.33 0.31 0.31 0.30 0.31 0.32 0.32 0.32 0.32 0.32 0.32"}, "peaks_in_eV_(and_Mb)": {"r²SCAN, whole hole": "534.0 (1.00)", "r²SCAN, half a hole": "534.3 (0.94), 538.2 (0.99)", "LAK, whole hole": "534.0 (0.97)"}, "edge_eV": {"r²SCAN, whole hole": 531.94, "r²SCAN, half a hole": 531.84, "LAK, whole hole": 531.89}, "mean_energy_eV": {"r²SCAN, whole hole": 538.33, "r²SCAN, half a hole": 538.6, "LAK, whole hole": 538.3}}, "run_times": ["r²SCAN ground state, with core levels and field gradients, in VASP (171 atoms): 950 s on 16 vCPUs (AMD EPYC).", "r²SCAN single point with a core hole, and its absorption at that density, in VASP, 8 runs (171 atoms): 1,861 to 4,524 s each on 16 vCPUs (AMD EPYC, Intel Xeon).", "r²SCAN single point with half a core hole, and its absorption at that density, in VASP, 8 runs (171 atoms): 1,983 to 3,212 s each on 16 vCPUs (AMD EPYC, Intel Xeon).", "LAK single point with a core hole, and its absorption at that density, in VASP, 8 runs (171 atoms): 2,166 to 3,557 s each on 16 vCPUs (AMD EPYC, Intel Xeon).", "LAK ground state, with core levels and field gradients, in VASP (171 atoms): 784 s on 16 vCPUs (Intel Xeon)."]}